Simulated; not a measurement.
{"formula": "IrSb3", "space_group": "Im-3", "property": "lattice thermal conductivity", "of": {"temperature_K": 300}, "method": {"name": "the phonons' Boltzmann equation with three-phonon, four-phonon and isotope scattering, and wave-like tunnelling between branches, on forces from r²SCAN", "program": "The DFT code, phono3py 4.13 and FourPhonon 1.3, with our own scripts for the force constants and the isotopes' scattering", "known_error": "In our test of r²SCAN near 300 K on 44 crystals that are bonded in three dimensions, it lay typically 13% above single crystals' measured values and 50% above polycrystals', and one in ten was off by a factor of 2. Our tests used an earlier version of our scripts."}, "notes": ["The conductivity is a mean over directions, for the perfect lattice as it is at 0 K, whether or not that survives to this temperature.", "The force constants were fitted to the forces in 54 randomly displaced supercells, with Born charges found by perturbation theory with r²SCAN.", "The strongest bonds set the cubic forces' share, which says little of a loosely held atom.", "The carriers' medians are weighted by the heat that each mode carries, and that of the free path needn't be the product of the other two. These medians follow whichever modes still carry the heat, so more scattering can raise them.", "Branches are counted from the lowest at each wavevector.", "The phonons' mesh has 343 wavevectors, and a listed mode's share of the heat is that of all its equivalent wavevectors together. The modes nearest Γ also stand for the longer waves that the mesh misses, so their shares, and those of the lowest frequencies, depend on the mesh.", "Tunnelling between branches is in the conductivity, and is left out of the shares of the heat and of the medians.", "The grains' walls are taken to scatter every phonon.", "Wavevectors q are in the reciprocal axes of the conventional cell.", "The values leave out spin–orbit coupling."], "caution": "The crystal's structure or ground state is in some doubt; see the notes after the results.", "values": {"conductivity_W_per_m_K": 17, "isotopically_pure_conductivity_W_per_m_K": 17, "conductivity_in_100_nm_grains_W_per_m_K": 6.1, "frequency_below_which_heat_is_carried_in_100_nm_grains_cm-1": {"50%": 66, "90%": 141}, "percent_of_heat_by_the_lowest_three_branches_in_100_nm_grains": 52, "lattice_thermal_diffusivity_mm2_per_s": 11, "isochoric_heat_capacity_MJ_per_m3_K": 1.56, "heat_carriers": {"median_free_path_nm": 250, "median_speed_km_per_s": 2.4, "median_lifetime_ps": 73, "percent_of_heat_capacity_that_carries_half_the_heat": 0.87}, "frequency_below_which_heat_is_carried_cm-1": {"50%": 42, "90%": 111}, "percent_of_heat_by_frequency_cm-1": {"0 to 20": 16, "20 to 40": 31, "40 to 60": 26, "60 to 80": 11, "80 to 100": 4, "100 to 120": 4, "120 to 140": 5, "over 140": 4}, "percent_of_heat_by_branch": {"1": 35, "2": 21, "3": 23, "4": 3, "5": 1, "6": 3, "7 to 48": 15}, "modes_that_carry_the_most_heat": [{"branch": 1, "at": "q = (1/7, 1/7, 0)", "equivalent_wavevectors": 12, "frequency_cm-1": 18, "speed_km_per_s": 2.5, "lifetime_ps": 680, "percent_of_heat": 16.0}, {"branch": 3, "at": "q = (1/7, 1/7, 0)", "equivalent_wavevectors": 12, "frequency_cm-1": 33, "speed_km_per_s": 4.4, "lifetime_ps": 130, "percent_of_heat": 9.5}, {"branch": 3, "at": "q = (2/7, 1/7, 1/7)", "equivalent_wavevectors": 24, "frequency_cm-1": 56, "speed_km_per_s": 4.0, "lifetime_ps": 65, "percent_of_heat": 5.8}, {"branch": 1, "at": "q = (2/7, 1/7, 1/7)", "equivalent_wavevectors": 24, "frequency_cm-1": 33, "speed_km_per_s": 2.5, "lifetime_ps": 110, "percent_of_heat": 3.9}, {"branch": 2, "at": "q = (1/7, 1/7, 0)", "equivalent_wavevectors": 12, "frequency_cm-1": 21, "speed_km_per_s": 2.9, "lifetime_ps": 110, "percent_of_heat": 3.4}, {"branch": 2, "at": "q = (2/7, 1/7, 1/7)", "equivalent_wavevectors": 24, "frequency_cm-1": 35, "speed_km_per_s": 2.6, "lifetime_ps": 90, "percent_of_heat": 3.4}, {"branch": 2, "at": "q = (2/7, 0, 0)", "equivalent_wavevectors": 6, "frequency_cm-1": 26, "speed_km_per_s": 2.4, "lifetime_ps": 360, "percent_of_heat": 3.2}, {"branch": 1, "at": "q = (2/7, 0, 0)", "equivalent_wavevectors": 6, "frequency_cm-1": 25, "speed_km_per_s": 2.4, "lifetime_ps": 260, "percent_of_heat": 2.3}], "heat_capacity_weighted_anharmonic_linewidth_percent_of_frequency": 0.21, "cubic_forces_at_classical_thermal_displacements_percent_of_harmonic": 13, "four_phonon_percent_of_heat_carrying_phonons_scattering": 3, "tunnelling_percent_of_conductivity": 1}, "measured": ["The measured thermal conductivity of the lattice is 16 W/(m K), at 300 K (quoted by Toher et al., arXiv:1407.7789, 2014).", "Defects scatter too, so a real sample's value tends to lie below a perfect crystal's.", "Measured: thermal conductivity 16 W/(m K) (300 K).", "Measured: thermal conductivity 17.7 W/(m K) (skutterudite, polycrystal, 298 K, hot-pressed)."], "structure": {"cell": {"a": 9.327}, "sites": [["Ir", "8c", 0.25, 0.25, 0.25], ["Sb", "24g", 0, 0.1534, 0.3397]], "relaxed_in": "r²SCAN", "starting_structure": "a measured one from the Crystallography Open Database"}, "ground_state": {"method": "r²SCAN", "program": "dft", "energy_above_hull_meV_per_atom": 0, "magnetic_order": "none"}, "notes_on_the_results": {"notes": ["The isotopes' scattering is by Tamura's formula, with each atom's density of modes from our own sum over 20,833 wavevectors, in place of phono3py's widths. The Boltzmann equation's time includes two further solutions that were made as checks.", "The conductivity may not be converged, since the mesh of phonons has only 343 wavevectors.", "The conductivity would be 4% higher without four-phonon scattering, and 1% lower in the relaxation-time approximation.", "Our own correction for the longest sound waves, which phono3py's mesh samples poorly, gives 16% of the conductivity.", "By the fitted force constants, the lowest optical mode at Γ is 85 cm⁻¹, with 100% of its kinetic energy on Sb; and the lowest mode of the waves that double the cell, at H, is 55 cm⁻¹, with 69% of its kinetic energy on Sb and 31% on Ir.", "A separate calculation of its harmonic spectrum, by frozen waves, found no imaginary mode at its own wavevectors.", "The remaining notes are on the crystal's structure and ground state.", "In r²SCAN, a gap as narrow as this crystal's is often half the real one, or less."]}, "run_times": {"this_property": ["Drawing of randomly displaced supercells: 1 s on 4 vCPUs (AMD EPYC).", "r²SCAN single point, 58 runs: from 30 s (48 atoms, 12 k-points) to 2.7 min (80 atoms, 36 k-points) on 16 vCPUs (AMD EPYC), summing to 65 min.", "r²SCAN DFPT permittivity and Born charges with their ground state (16 atoms, 5×5×5 k-mesh, 9×9×9 k-mesh for the density and further k-points of its own for the field's response): 77 s on 16 vCPUs (AMD EPYC).", "phono3py and FourPhonon, phonon Boltzmann transport with three-phonon scattering and randomly sampled four-phonon processes, after a fit of force constants to given forces (16 atoms, 343 three-phonon q-points): 1.9 min on 16 vCPUs (Intel Xeon).", "Together these used 18 vCPU-hours."]}}